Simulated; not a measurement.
{"film": "amorphous Ga–Zn oxide (Ga:Zn = 1:2)", "defect": "an oxygen vacancy", "method": "Plane-wave PAW DFT in VASP 6.6.1, with the potentials In_d, Ga_d_GW, Zn, O and H, at 450 eV, in a periodic amorphous cell of about 72 metal atoms, made self-consistent at the one k-point (¼, ¼, ¼). Each run begins with a rough one in PBEsol, which in a charged cell gives a BRMIX warning, as it starts from neutral atoms. Every run is a single point at a structure that r²SCAN relaxed in our DFT code, in a cell that a learned potential had quenched. A defect's structure is a minimum from a search about one site. It needn't be the lowest there, nor its charge the stable one. The cell has one defect for about 100 O, and a uniform background cancels any charge. Its O are matched to the perfect film's by the least movement, which also names any vacant site, and a distance from the defect is from the nearest of that site and its H. The O K edge is the absorption of X-rays by one O's 1s electron, in the dipole approximation, as the mean of three polarisations. The cell is made self-consistent, without spin, with a whole 1s electron or half of one taken from that O and from the cell, in the meta-GGA r²SCAN or LAK. With that density held, the empty levels are found at four special k-points. A line's energy is its level, plus the cost in total energy of the whole hole in the same functional, plus one constant for each method, which puts crystalline ZnO's highest peak at 537.6 eV, the median of seven published spectra, which span 1.1 eV. Lines are Gaussians, 1 eV wide at half height, and there are no vibrations or excitations of a second electron. Everything is for 528 to 548 eV. The edge is where the cross-section first reaches 0.25 Mb, the mean energy is weighted by it, and a peak is a maximum that stands out by 3% of the highest. An initial-state shift is the depth of r²SCAN's 1s level with no hole, less the mean in the perfect cell. For that, the levels of the half of the atoms that lie furthest from the defect are aligned with the perfect cell's. The O is the hydroxyl's, or at a vacancy the one within 4 Å whose level the vacancy changes most, up or down. It's compared with the O at the same site of the perfect film. A film's spectrum would be the mean over all its O. In, Ga and Zn count as bonded to O within 2.65, 2.35 and 2.5 Å, and to H within 2.45, 2.2 and 2.25, and H to O within 1.3.", "film's_making": "The film is modelled by 7 cubic, periodic and stoichiometric cells of 156 atoms, with no surface and no hydrogen of their own. A learned potential cooled each from a melt, at 30 K/ps from 1,900 to 700 K, at no pressure. Most compositions were cooled more slowly, but those like this one then tend to crystallise. 1 more of this film's cells was dropped for beginning to crystallise. r²SCAN relaxed the cells to zero pressure, though a cube keeps a shear stress of about 1 GPa, and aged them: it put a vacancy (neutral, and +2) or a proton at each O, or a hydride beside each metal atom, relaxed, undid that and relaxed again, and kept any form that was over 0.04 eV lower with no O–O or metal–metal bond. A wider search can still find lower ones. A sputtered or ALD film isn't made so, and its structure may differ.", "known_errors": "At three sites in r²SCAN with a whole hole, a 3×3×3 mesh in place of the four k-points changed the cross-section by 1% on average, and moved the edge and peaks by at most 0.1 eV, though a faint peak can come or go. No larger cell was tried, and no second code has repeated a spectrum.", "lab_check": "Six measured peaks of crystalline β-Ga₂O₃, In₂O₃ and Mg(OH)₂ were compared with our nearest ones. On the scale that we had fixed beforehand, from the highest peaks of ZnO and MgO, r²SCAN's with a whole hole were 1.0 eV off on average, or 30% of the peaks' spacing, which misses our bar of 15%. That matched different peaks of MgO, so after seeing the spectra we set the scale here on ZnO alone. On it the miss is 0.5 eV (15%) with a whole hole in either functional, which is no fresh test. Half a hole does as well on the oxides, but gives no separate first peak in the hydroxide. The heights weren't checked, and we found no measured spectrum of a film like these or of a defect.", "series": "O K edges: oxygen vacancies in amorphous Ga–Zn oxide (Ga:Zn = 1:2)", "cell": {"name": "cell 2, site 95", "atoms_with_no_defect": "Ga24 Zn48 O84", "side_Å": 12.45, "film's_density_g/cm³": 5.14}, "charge": "0", "metals_about_the_vacant_site_in_the_perfect_film": "GaZn2", "atoms_within_4_Å_of_the_defect_or_described_below,_by_their_numbers_in_this_cell,_xyz_in_Å": "the vacant site: 0.00 0.00 0.00; Zn 69: -0.47 -1.23 -0.59; Ga 3: 0.90 -0.13 1.18; Zn 43: 0.90 1.87 -0.81; O 153: 1.81 1.76 0.91; O 95: 0.21 -1.17 -2.56; O 83: 2.35 -1.29 1.22; O 73: 0.69 0.27 3.00; O 148: -0.65 -2.06 2.22; O 72: -2.18 -2.18 -0.64; O 128: 0.45 1.77 -2.68; Ga 21: 1.40 0.23 -2.92; O 89: -1.25 2.16 2.11; O 124: 2.75 0.80 -1.70; O 131: -0.18 3.39 -0.28; Ga 11: -1.76 2.94 0.55; O 92: -2.98 1.85 -0.29; O 147: 2.73 -2.13 -1.45; Zn 40: 2.32 -2.94 0.22; O 112: 0.47 -3.75 0.12; O 97: -2.80 0.13 -2.64; Ga 10: 0.14 1.97 3.31; Zn 56: -2.45 -1.55 2.61", "O": "atom 112", "is": "the most changed O within 4 Å", "neighbours_(and_how_many_O_each_metal_has)": "Ga at 1.86 Å (4 O), Ga at 1.88 Å (4 O), Zn at 2.02 Å (4 O)", "from_the_defect_Å": 3.78, "in_the_perfect_film": "Ga at 1.89 Å (4 O), Ga at 1.92 Å (4 O), Zn at 2.07 Å (4 O), Zn at 2.25 Å (4 O)", "moved_from_there_Å": 0.19, "initial-state_shift_in_r²SCAN_eV": 0.44, "of_which_the_change_from_the_perfect_film_eV": -0.44, "absorption_in_the_perfect_film": {"cross-section_in_Mb_at_every_0.5_eV_from_528_eV": {"r²SCAN, whole hole": "0.00 0.00 0.00 0.00 0.00 0.00 0.00 0.01 0.05 0.14 0.33 0.64 1.05 1.42 1.42 1.20 1.01 0.87 0.82 0.82 0.85 0.78 0.67 0.60 0.57 0.49 0.41 0.37 0.36 0.37 0.37 0.35 0.36 0.36 0.38 0.41 0.40 0.35 0.32 0.31 0.33", "r²SCAN, half a hole": "0.00 0.00 0.00 0.00 0.00 0.00 0.01 0.03 0.08 0.18 0.30 0.49 0.80 1.16 1.34 1.34 1.25 1.14 1.08 1.07 1.05 0.96 0.86 0.84 0.78 0.65 0.57 0.51 0.49 0.49 0.48 0.46 0.44 0.43 0.47 0.48 0.43 0.38 0.36 0.38 0.38", "LAK, whole hole": "0.00 0.00 0.00 0.00 0.00 0.00 0.00 0.02 0.06 0.16 0.35 0.65 1.06 1.40 1.37 1.16 0.96 0.83 0.76 0.78 0.83 0.76 0.64 0.57 0.55 0.47 0.40 0.36 0.35 0.36 0.36 0.35 0.35 0.35 0.37 0.40 0.40 0.34 0.31 0.30 0.33"}, "peaks_in_eV_(and_Mb)": {"r²SCAN, whole hole": "534.7 (1.47), 545.7 (0.42)", "r²SCAN, half a hole": "535.2 (1.35), 545.3 (0.49)", "LAK, whole hole": "534.7 (1.44), 538.0 (0.83), 545.7 (0.41)"}, "edge_eV": {"r²SCAN, whole hole": 532.83, "r²SCAN, half a hole": 532.82, "LAK, whole hole": 532.78}, "mean_energy_eV": {"r²SCAN, whole hole": 538.58, "r²SCAN, half a hole": 538.93, "LAK, whole hole": 538.55}}, "absorption_with_the_defect": {"cross-section_in_Mb_at_every_0.5_eV_from_528_eV": {"r²SCAN, whole hole": "0.00 0.00 0.00 0.00 0.00 0.00 0.00 0.03 0.10 0.19 0.37 0.73 1.16 1.21 1.00 0.96 0.94 0.90 0.89 0.88 0.82 0.72 0.65 0.63 0.62 0.56 0.49 0.42 0.37 0.33 0.31 0.32 0.36 0.37 0.36 0.38 0.38 0.37 0.36 0.34 0.32", "r²SCAN, half a hole": "0.00 0.00 0.00 0.00 0.00 0.00 0.02 0.06 0.12 0.19 0.35 0.64 0.91 0.97 0.99 1.03 1.05 1.07 1.11 1.14 1.04 0.89 0.82 0.84 0.82 0.78 0.68 0.57 0.48 0.43 0.43 0.44 0.43 0.41 0.43 0.45 0.44 0.43 0.41 0.37 0.36", "LAK, whole hole": "0.00 0.00 0.00 0.00 0.00 0.00 0.01 0.04 0.11 0.20 0.39 0.75 1.15 1.14 0.97 0.95 0.91 0.85 0.84 0.87 0.81 0.70 0.62 0.60 0.59 0.54 0.47 0.41 0.36 0.33 0.31 0.31 0.35 0.36 0.35 0.37 0.38 0.37 0.36 0.34 0.31"}, "peaks_in_eV_(and_Mb)": {"r²SCAN, whole hole": "534.3 (1.25), 545.8 (0.39)", "r²SCAN, half a hole": "537.4 (1.14), 545.4 (0.45)", "LAK, whole hole": "534.2 (1.20), 545.8 (0.38)"}, "edge_eV": {"r²SCAN, whole hole": 532.71, "r²SCAN, half a hole": 532.72, "LAK, whole hole": 532.68}, "mean_energy_eV": {"r²SCAN, whole hole": 538.66, "r²SCAN, half a hole": 539.01, "LAK, whole hole": 538.65}}, "change_from_the_perfect_film_eV": {"edge": {"r²SCAN, whole hole": -0.12, "r²SCAN, half a hole": -0.09, "LAK, whole hole": -0.1}, "mean energy": {"r²SCAN, whole hole": 0.08, "r²SCAN, half a hole": 0.07, "LAK, whole hole": 0.09}}, "run_times": ["r²SCAN ground state, with core levels and field gradients, in VASP, 2 runs (155 to 156 atoms): 463 to 499 s each on 16 vCPUs (AMD EPYC, Intel Xeon).", "r²SCAN single point with a core hole, and its absorption at that density, in VASP, 2 runs (155 to 156 atoms): 1,109 to 1,519 s each on 16 vCPUs (AMD EPYC, Intel Xeon).", "r²SCAN single point with half a core hole, and its absorption at that density, in VASP, 2 runs (155 to 156 atoms): 1,834 to 2,828 s each on 16 vCPUs (AMD EPYC, Intel Xeon).", "LAK single point with a core hole, and its absorption at that density, in VASP, 2 runs (155 to 156 atoms): 1,454 to 2,040 s each on 16 vCPUs (AMD EPYC, Intel Xeon).", "LAK ground state, with core levels and field gradients, in VASP, 2 runs (155 to 156 atoms): 324 to 660 s each on 16 vCPUs (AMD EPYC, Intel Xeon)."]}